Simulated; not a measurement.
{"formula": "RbAlSiO4", "space_group": "Pna2_1", "property": "point defect", "of": {"defect": "Rb vacancy"}, "method": {"name": "HSE06 supercell at one k-point, with the atoms held where r²SCAN left them after a search in PBEsol, and corrected for its size", "program": "VASP 6.6.1, with our DFT code for the band gap and the permittivities, and pydefect 0.10.1 for the correction", "known_error": "This sort of defect wasn't checked systematically, but donors' levels deeper than 0.1 eV were 0.3 eV from measured ones on average, and anion vacancies' 0.5 eV; it binds localised holes less deeply than our study in r²SCAN, by up to 2 eV in the widest gaps."}, "notes": ["Charges from +1 to −1 were calculated, in a supercell of 56 atoms whose images lie 10.2 Å apart. There, at one mean-value k-point, away from Γ, VASP relaxed six defect structures with PBEsol, and then, with r²SCAN, the best at each charge that the defect held. A relaxation stops, often at its first step in the second functional, once it is predicted to gain under 4 meV more in the first or 8 meV in the second, and that gain is counted. One that runs out of steps may have up to 50 meV left. The size correction (after Kumagai and Oba) uses a static permittivity of 6.5 to 7.7 by axis.", "The remaining notes are on the crystal's structure and ground state.", "The gap in r²SCAN is typically 20 to 30% too narrow, by our tests."], "caution": "Some of these results are doubtful; see the notes after them.", "structure": {"cell": {"a": 8.756, "b": 9.209, "c": 5.324}, "sites": [["Rb", "4a", 0.0011, 0.2065, 0], ["Al", "4a", 0.1875, 0.5832, 0.0196], ["Si", "4a", 0.1934, 0.416, 0.52], ["O", "4a", 0.0097, 0.415, 0.5184], ["O", "4a", 0.2423, 0.9595, 0.743], ["O", "4a", 0.2429, 0.0337, 0.2237], ["O", "4a", 0.2476, 0.7564, 0.1024]], "relaxed_in": "r²SCAN", "starting_structure": "a calculated one from the Materials Project"}, "values": {"host_band_gap_eV": 6.25, "stable_charges": [0, -1], "further_charges_may_be_stable": true, "transition_levels": [{"charges": "0/-1", "above_valence_band_eV": null, "below_conduction_band_eV": null}]}, "ground_state": {"method": "r²SCAN", "program": "our DFT code", "energy_above_hull_meV_per_atom": 0, "magnetic_order": "none"}, "notes_on_the_results": {"notes": ["VASP then ran HSE06 on two of the defect's structures and on the perfect cell, with the atoms held. Those are the states that were stable in r²SCAN or might become so, and the hybrid hasn't tested any other charge. The valence-band top is the perfect cell's highest level, moved by r²SCAN's step from its k-point to the true top, and the gap of 6.3 eV is HSE06's by our DFT code.", "As the Fermi level rises through the gap, the defect's charge goes from 0 to −1. (0/−1) isn't settled: at a charge of 0, the study in r²SCAN, with self-interaction taken out, traps its hole, and the hybrid binds it less than that study does, and by under 0.6 eV if at all, on a structure from that study. It isn't known whether the defect can turn positive.", "Counting from the valence-band top, the study from r²SCAN's energies, in the same gap, has (0/−1) at 1.52 eV. That study's energy at a charge of 0 isn't plain r²SCAN's, whose self-interaction tends to spread a carrier. The trapped hole's energy is taken from its orbital, as calculated in the same structure without that carrier.", "At a charge of −1, its 11 nearest O (at first 2.90 to 3.50 Å away) move about 0.05 Å outwards.", "With self-interaction taken out, the study in r²SCAN traps a hole 1.52 eV from the valence-band top, at a charge of 0. Methods can differ by half an eV or more on such a carrier, even on one structure.", "These further numbers aren't settled. A state at a charge of 0 isn't counted, since a carrier is bound less than in r²SCAN with its self-interaction taken out. If it is counted, then by HSE06's own states, at 0 and −1, (0/−1) lies 0.45 eV above the valence-band top. The energy of so spread a hole depends on the cell. At its one k-point, the perfect crystal's highest filled level lies 0.02 eV below the valence-band top, and the hole gains up to 0.15 eV by exchange with itself.", "No starting structure put a second hole into the first one's distortion, so a state with two may lie lower than any here, which would deepen its level or add one.", "HSE06 often makes so wide a gap too narrow, by a few tenths of an eV or, in the widest, by over 2 eV, so levels may lie further from one edge or both than is given, and one just inside the true gap may be missed."]}, "run_times": {"this_property": ["Our DFT code, r²SCAN single point (28 atoms, 24 k-points): 16 s on 4 vCPUs (AMD EPYC).", "Our DFT code, HSE06 single point with band energies (28 atoms, 18 k-points, bands at 1 k-point): 2.0 min on 16 vCPUs (AMD EPYC).", "Our DFT code, r²SCAN single point with band energies (28 atoms, 54 k-points, bands at 4 k-points): 26 s on 4 vCPUs (AMD EPYC).", "Our DFT code, r²SCAN DFPT Γ-point phonons, permittivity and Born charges with their ground state (28 atoms, 24 k-points, further k-points of its own for the field's response): 70 s on 16 vCPUs (AMD EPYC).", "pydefect, finite-size charge corrections, 16 runs: 2 to 3 s each on 4 vCPUs, summing to 33 s.", "Its runs, timed or not, include those on the perfect crystal, and the semilocal search for the defect's structures."]}}